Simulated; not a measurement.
{"material": "AlN with Be on 8.33% of the cation sites and Hf on 8.33% of the cation sites, stress-free", "wanted": "its permittivity, stiffness and piezoelectric constants", "series": ["AlN with 4 X on cation sites and 4 Hf on cation sites, in a cell of 48 formula units, stress-free: the element X changes", "AlN with 4 Be on cation sites and 4 X on cation sites, in a cell of 48 formula units, stress-free: the element X changes", "AlN with n Be on cation sites and n Hf on cation sites, in a cell of 48 formula units, stress-free: the number n changes"], "method": "Plane-wave PAW DFT in our DFT code, at 0 K, in a neutral periodic cell of 48 formula units, Al40Be4Hf4N48, with a smooth cutoff centred at 570 eV (510 in HSE06). Structures were searched with the learned potential PET-MAD, and relaxed on the forces of r²SCAN+rVV10. The cations are in one fixed quasi-random arrangement. The cell's a and c are relaxed, and it keeps its hexagonal shape. Values in r²SCAN, PBEsol, LDA and HSE06 are each relaxed again in that functional, on its own lattice. Gaps are between the last filled and the first empty level on four k-points that include Γ, after a search for lower electronic states. Optical permittivities and Born charges are by perturbation theory, on k-points that our DFT code refines. The ions' harmonic response, the stiffness and the Berry phases are by finite differences on the k-point (¼, ¼, ¼), and in HSE06 on those four points.", "definitions": "Permittivities are relative and at fixed strain, stiffnesses are at fixed field, and piezoelectric constants are the proper ones. All are those of one domain, with no part from moving walls, hopping defects or a change of phase. Axis 3 is c, from a cation to the anion that it bonds along c, and the tensors are averaged about it. d33f = e33/C33 and e31f = e31 − e33·C13/C33 are a clamped film's, kt² = e33²/(e33² + ε₀·ε33·C33), and the sound speed is the longitudinal one at open circuit. The effective polar frequency is that at which one vibration with all the Born charges' strength would give the ions' part of the permittivity. The shifts are means along axis 3, for a field or a strain along it, and linearity is tested only there. Coordinations are Hoppe's effective ones.", "known_errors": ["Mean errors of r²SCAN+rVV10 against measurements at room temperature, with marks that were set beforehand: undoped wurtzites' stiffness, 5% on 15 values (mark 10%); undoped wurtzites' piezoelectric constants, 17% on 6 values (mark 20%); undoped wurtzites' static permittivity, 8% on 5 values (mark 15%); AlScN's stiffness, 5% on 14 values (mark 10%) and 8% on 6 changes with doping (mark 50%); AlScN's piezoelectric constants e, 10% on 11 values (mark 20%) and 22% on 2 changes with doping (mark 50%); AlScN's piezoelectric constants d, 13% on 7 values (mark 30%); d33 in wurtzite alloys other than AlScN, 57% on 4 values (mark 30%), which misses; their gain in d33, 37% on 6 changes with doping (mark 50%); AlN alloys' coupling, 36% on 7 values (mark 30%) and 65% on 2 changes with doping (mark 50%), which misses; AlN alloys' sound speed, 6% on 5 values (mark 7%) and 20% on 3 changes with doping (mark 50%); AlN alloys' static permittivity, 19% on 8 values (mark 20%); wurtzites' optical permittivity, 12% on 11 values (mark 10%) and 37% on 5 changes with doping (mark 50%), which misses.", "For AlN and its alloys alone, the sizes were off by these amounts: static permittivity −35 to +15% (9 values); constants e −13 to +24% (14 values); constants d −22 to +28% (9 values); coupling −4 to +94% (7 values); stiffness −16 to +14% (19 values); optical permittivity −6 to −3% (3 values).", "Most alloys' measured values are films' or resonators', and laboratories differ by up to about half, so that error may not all be the method's. Strained films, GaN's piezoelectric constants and hosts other than AlN, GaN and ZnO weren't checked against measurements.", "Against denser k-meshes, in three alloys, the semilocal permittivities, stiffnesses and e33 moved by 0.2% at most, and the shears' e by under 2%.", "In 8 polar cells VASP, along our DFT code's patterns of shifts, differed on average by 12.6% in the ions' part of ε33, 1.2% in e33 and 0.3% in C33.", "In 12 nitride alloys, the standard deviation between two or three quasi-random arrangements was 0 to 8% in e33, 1 to 12% in d33f and 0 to 5% in ε33."], "phases": {"wurtzite": {"static_permittivity_33": {"r²SCAN+rVV10": 13.54, "r²SCAN": 14.42, "PBEsol": 13.19, "LDA": 12.8, "HSE06": 14.61}, "static_permittivity_11": {"r²SCAN+rVV10": 8.72, "r²SCAN": 8.76, "PBEsol": 9.22, "LDA": 9.01, "HSE06": 8.68}, "optical_permittivity_33": {"r²SCAN+rVV10": 4.8, "r²SCAN": 4.78, "PBEsol": 5.25, "LDA": 5.16, "HSE06": 4.66}, "optical_permittivity_11": {"r²SCAN+rVV10": 4.54, "r²SCAN": 4.52, "PBEsol": 4.94, "LDA": 4.86, "HSE06": 4.42}, "e33_C_per_m2": {"r²SCAN+rVV10": 1.8, "r²SCAN": 1.64, "PBEsol": 2.09, "LDA": 2.17, "HSE06": 1.65}, "e31_C_per_m2": {"r²SCAN+rVV10": -0.7, "r²SCAN": -0.7, "PBEsol": -0.7, "LDA": -0.73, "HSE06": -0.73}, "e15_C_per_m2": {"r²SCAN+rVV10": -0.27, "r²SCAN": -0.25, "PBEsol": -0.3, "LDA": -0.32, "HSE06": -0.27}, "d33_pm_per_V": {"r²SCAN+rVV10": 8.3, "r²SCAN": 7.6, "PBEsol": 10.8, "LDA": 10.8, "HSE06": 8.1}, "d31_pm_per_V": {"r²SCAN+rVV10": -3.3, "r²SCAN": -3.1, "PBEsol": -4.1, "LDA": -4.1, "HSE06": -3.3}, "d15_pm_per_V": {"r²SCAN+rVV10": -2.4, "r²SCAN": -2.2, "PBEsol": -2.9, "LDA": -3.0, "HSE06": -2.4}, "d33f_pm_per_V": {"r²SCAN+rVV10": 5.79, "r²SCAN": 5.29, "PBEsol": 7.33, "LDA": 7.31, "HSE06": 5.45}, "e31f_C_per_m2": {"r²SCAN+rVV10": -1.39, "r²SCAN": -1.31, "PBEsol": -1.57, "LDA": -1.65, "HSE06": -1.38}, "thickness_coupling_kt2_percent": {"r²SCAN+rVV10": 8.0, "r²SCAN": 6.3, "PBEsol": 11.6, "LDA": 12.3, "HSE06": 6.5}, "C33_GPa": {"r²SCAN+rVV10": 310, "r²SCAN": 310, "PBEsol": 285, "LDA": 297, "HSE06": 303}, "C11_GPa": {"r²SCAN+rVV10": 369, "r²SCAN": 368, "PBEsol": 344, "LDA": 360, "HSE06": 368}, "C12_GPa": {"r²SCAN+rVV10": 141, "r²SCAN": 138, "PBEsol": 137, "LDA": 145, "HSE06": 141}, "C13_GPa": {"r²SCAN+rVV10": 119, "r²SCAN": 116, "PBEsol": 119, "LDA": 126, "HSE06": 120}, "C44_GPa": {"r²SCAN+rVV10": 112, "r²SCAN": 113, "PBEsol": 103, "LDA": 107, "HSE06": 113}, "sound_speed_along_c_km_per_s": {"r²SCAN+rVV10": 9.05, "r²SCAN": 8.98, "PBEsol": 8.87, "LDA": 8.99, "HSE06": 8.87}, "gap_eV": {"r²SCAN+rVV10": 3.26, "r²SCAN": 3.29, "PBEsol": 2.8, "LDA": 2.79, "HSE06": 4.06}, "lattice_constants_A": {"r²SCAN+rVV10": [3.133, 4.946], "r²SCAN": [3.136, 4.955], "PBEsol": [3.14, 4.949], "LDA": [3.116, 4.909], "HSE06": [3.135, 4.939]}, "what_explains_them_in_r²SCAN+rVV10": {"c_over_a": 1.579, "mean_u": 0.3859, "least_and_most_buckling_of_a_column_A": [0.42, 0.65], "volume_per_cation_site_A3": 21.02, "density_g_per_cm3": 4.118, "by_element": {"Al": {"coordination": 4.0, "bond_A": 1.891, "bader_charge_e": 2.5, "born_charge_11_33_e": [2.56, 2.74], "shift_against_N_pm_per_MV_per_cm": 0.27, "shift_against_N_pm_per_percent_of_strain": 1.04}, "Be": {"coordination": 3.9, "bond_A": 1.837, "bader_charge_e": 1.73, "born_charge_11_33_e": [1.83, 1.94], "shift_against_N_pm_per_MV_per_cm": 0.8, "shift_against_N_pm_per_percent_of_strain": -0.51}, "Hf": {"coordination": 4.0, "bond_A": 2.027, "bader_charge_e": 2.32, "born_charge_11_33_e": [3.53, 4.09], "shift_against_N_pm_per_MV_per_cm": 0.8, "shift_against_N_pm_per_percent_of_strain": 1.86}, "N": {"coordination": 3.9, "bond_A": 1.897, "bader_charge_e": -2.42, "born_charge_11_33_e": [-2.58, -2.79]}}, "effective_polar_frequency_11_33_per_cm": [635, 474], "ions'_part_of_the_permittivity_33": {"linear": 8.74, "between fields of ±1 MV/cm": 9.0}, "with_the_ions_clamped": {"e33_C_per_m2": -0.47, "C33_GPa": 446}, "ions'_part_of_e33_C_per_m2": {"linear": 2.26, "between strains of ±0.5%": 2.24}}}}, "changes": {"from": "AlN, stress-free", "the wurtzite phase's static permittivity along c": {"r²SCAN+rVV10": 4.39, "r²SCAN": 5.25, "PBEsol": 3.4, "LDA": 3.27, "HSE06": 5.46, "methods_agree_on_the_sign": "yes"}, "the wurtzite phase's e33, in C/m²": {"r²SCAN+rVV10": 0.29, "r²SCAN": 0.18, "PBEsol": 0.5, "LDA": 0.53, "HSE06": 0.12, "methods_agree_on_the_sign": "yes"}, "the wurtzite phase's d33 with its plane clamped, in pm/V": {"r²SCAN+rVV10": 1.87, "r²SCAN": 1.48, "PBEsol": 2.85, "LDA": 2.88, "HSE06": 1.43, "methods_agree_on_the_sign": "yes"}, "the wurtzite phase's thickness coupling kt², in %": {"r²SCAN+rVV10": 1.2, "r²SCAN": -0.1, "PBEsol": 4.0, "LDA": 4.4, "HSE06": -0.6, "methods_agree_on_the_sign": "no"}, "the wurtzite phase's C33, in GPa": {"r²SCAN+rVV10": -74, "r²SCAN": -74, "PBEsol": -69, "LDA": -74, "HSE06": -78, "methods_agree_on_the_sign": "yes"}}, "r²SCAN+rVV10_structure_of_the_wurtzite_phase": {"cell_A": [[9.398, 0.0, 0.0], [0.0, 10.852, 0.0], [0.0, 0.0, 9.892]], "fractional_positions": {"Al": "0.9982 0.9993 0.9981; 0.1671 0.2468 0.9994; 0.0028 0.1608 0.2520; 0.1687 0.4094 0.2482; 0.0015 0.9984 0.5019; 0.1674 0.2416 0.5024; 0.0015 0.1646 0.7504; 0.1667 0.4151 0.7550; 0.0042 0.5031 0.9949; 0.1629 0.7560 0.9889; 0.0025 0.6739 0.2540; 0.1671 0.9251 0.2558; 0.9991 0.5010 0.5072; 0.1678 0.7592 0.5080; 0.0030 0.6683 0.7497; 0.1719 0.9186 0.7459; 0.3363 0.0017 0.9971; 0.5015 0.2444 0.9951; 0.3329 0.1638 0.2544; 0.4972 0.4031 0.2468; 0.5017 0.2418 0.5055; 0.3358 0.1672 0.7469; 0.3367 0.4948 0.9814; 0.5005 0.7603 0.9835; 0.4983 0.9301 0.2531; 0.4956 0.7618 0.5129; 0.4976 0.9217 0.7501; 0.8311 0.2395 0.9936; 0.6642 0.1580 0.2472; 0.6647 0.9993 0.4998; 0.8326 0.2445 0.5062; 0.6629 0.1651 0.7541; 0.8316 0.4143 0.7553; 0.6607 0.4970 0.9844; 0.8344 0.7562 0.9924; 0.8336 0.9237 0.2468; 0.6678 0.4962 0.5154; 0.8353 0.7539 0.5081; 0.6614 0.6656 0.7516; 0.8300 0.9202 0.7550", "Be": "0.3337 0.0024 0.5070; 0.5038 0.4097 0.7602; 0.3329 0.6697 0.7558; 0.6649 0.0004 0.0016", "Hf": "0.3281 0.6679 0.2260; 0.3378 0.4999 0.5121; 0.8358 0.4121 0.2412; 0.6660 0.6722 0.2475", "N": "0.0014 0.0007 0.1912; 0.1644 0.2467 0.1928; 0.9981 0.1654 0.4429; 0.1586 0.4119 0.4411; 0.9992 0.9989 0.6924; 0.1660 0.2509 0.6922; 0.0015 0.1655 0.9410; 0.1644 0.4139 0.9443; 0.0141 0.5090 0.1897; 0.1524 0.7631 0.1852; 0.0013 0.6675 0.4455; 0.1699 0.9209 0.4454; 0.9989 0.4993 0.6967; 0.1729 0.7475 0.6975; 0.9987 0.6677 0.9402; 0.1672 0.9203 0.9384; 0.3308 0.0023 0.1896; 0.5003 0.2424 0.1899; 0.3341 0.1645 0.4442; 0.5130 0.4099 0.4380; 0.3339 0.0028 0.6860; 0.5011 0.2549 0.6945; 0.3318 0.1673 0.9400; 0.5010 0.4103 0.9370; 0.3346 0.4834 0.1876; 0.5006 0.7684 0.1805; 0.3341 0.6770 0.4375; 0.4965 0.9207 0.4435; 0.3350 0.5043 0.7134; 0.4926 0.7489 0.7021; 0.3323 0.6675 0.9596; 0.5042 0.9246 0.9400; 0.6667 0.9977 0.1879; 0.8347 0.2353 0.1877; 0.6692 0.1654 0.4400; 0.8337 0.4162 0.4488; 0.6667 0.0006 0.6891; 0.8334 0.2489 0.6963; 0.6661 0.1598 0.9436; 0.8354 0.4143 0.9523; 0.6531 0.4950 0.1816; 0.8438 0.7559 0.1875; 0.6642 0.6662 0.4550; 0.8334 0.9155 0.4401; 0.6636 0.4966 0.7033; 0.8321 0.7504 0.6970; 0.6669 0.6673 0.9470; 0.8293 0.9207 0.9446"}}, "run_times": ["one phase's search with PET-MAD, and its r²SCAN+rVV10 relaxations in our DFT code, 2 runs (96 atoms): 105 to 353 s each on 8 vCPUs (Intel Xeon).", "r²SCAN+rVV10 relaxations and responses to fields and strains, for 1 phase, in our DFT code (96 atoms): 1,255 s on 16 vCPUs (Intel Xeon).", "the phases relaxed again in r²SCAN, in our DFT code, with steps from PET-MAD (96 atoms): 35 s on 8 vCPUs (AMD EPYC).", "r²SCAN relaxations and responses to fields and strains, for 1 phase, in our DFT code (96 atoms): 479 s on 16 vCPUs (AMD EPYC).", "the phases relaxed again in PBEsol, in our DFT code, with steps from PET-MAD (96 atoms): 79 s on 8 vCPUs (Intel Xeon).", "PBEsol relaxations and responses to fields and strains, for 1 phase, in our DFT code (96 atoms): 303 s on 16 vCPUs (AMD EPYC).", "the phases relaxed again in LDA, in our DFT code, with steps from PET-MAD (96 atoms): 49 s on 8 vCPUs (Intel Xeon).", "LDA relaxations and responses to fields and strains, for 1 phase, in our DFT code (96 atoms): 222 s on 16 vCPUs (AMD EPYC).", "HSE06 relaxations and responses to fields and strains, for 1 phase, in our DFT code (96 atoms): 7,068 s on 16 vCPUs (Intel Xeon)."]}